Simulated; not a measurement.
{"material": "amorphous Ga₄₅Sn₂₈In₂₇ oxide", "family": "amorphous oxide semiconductors", "design": {"base": "Ga", "second": "In", "second_percent": 27, "third": "Sn", "third_percent": 28, "fourth": null, "fourth_percent": 0}, "nominal_atomic_percent": {"Ga": 17.05, "In": 10.23, "O": 62.12, "Sn": 10.61}, "method": "The learned potential PET-MAD-S 1.6 cooled 6 melts of about 102 atoms (starting temperature 3500 to 3900 K) at 76 to 240 K/ps, with its pressure corrected to DFT's, to 45% of their starting temperature, and then to 300 K in a few ps. r²SCAN+rVV10 then relaxed each glass's atoms and volume at 0 K. Springs kept the hot anions from pairing. So fast a quench leaves more disorder than a real glass has, and the composition may really crystallise or unmix. VASP then calculated the cells in r²SCAN+rVV10 at one k-point, without spin. A cell counts as relaxed if no force is over 0.15 eV/Å. A learned potential proposes how the ions follow a strain or a field, and directions in which it slides are pinned. That can leave one cell's modulus a fifth too high. The moduli are Voigt's averages, an upper bound. Neighbours are counted within 1.32 times the cation's usual distance to its three nearest anions, and their means are over the cations. The mean bond length averages each kind of bond's median. The formation energy is from the elements' crystals and molecules, whose runs had their own cutoff and k-meshes, with no correction. The electrons' responses are plain r²SCAN's. ε∞ is from our DFT code, by perturbation theory on a 3×3×3 mesh, with the cells as VASP had relaxed them. The ions' part of κ is VASP's, with Born charges from a finite field at one k-point. The spectrum is VASP's, of independent electrons on a 3×3×3 mesh, with the empty bands raised by HSE06's shift. Tauc's line is fitted where α is 30,000 to 200,000 per cm, and no gap is given where it ends well below the cells' lowest transitions. The index is at 633 nm, from our DFT code's ε∞, with that spectrum's dispersion.", "check_against_measurements": {"summary": "Against measurements on dense films and bulk glasses of oxides and oxynitrides, this method's mean error, and its root-mean-square error in a change, were: density 1% low and 5% (45 cases); Young's modulus 18% low and 21% (29 cases); index 1% high and 3% (34 cases); dielectric constant κ 3% low and 37% (76 cases); Tauc gap 13% low and 23% (31 cases, and 1 with no value). Over amorphous materials of all sorts, they were 1% high and 2% for 50 bond lengths, and 1% high and 13% for 53 coordination numbers. No formation energy or thermal conductivity was compared. Those cases had ε∞ from VASP's finite field at one k-point, so the index and κ with our DFT code's ε∞ haven't been compared with measurements.", "properties": {"density": {"bar": "met", "least_change_taken_as_resolved": "12%"}, "Young's modulus": {"bar": "missed, with an error in a change of 21% (23% among films), against a bar of 11% and 64% for predicting no change", "least_change_taken_as_resolved": "26%"}, "refractive index": {"bar": "missed, with an error in a change of 4.1% among films, against a bar of 3.5% and 19% for predicting no change", "least_change_taken_as_resolved": "7%"}, "dielectric constant κ": {"bar": "missed, with an error in a change of 37% (45% among films), against a bar of 15% and 90% for predicting no change", "least_change_taken_as_resolved": "57%"}, "mean bond length": {"bar": "missed, with an error in a change of 2.7% among films, against a bar of 2% and 22% for predicting no change", "least_change_taken_as_resolved": "4%"}, "mean coordination number": {"bar": "missed, with an error in a change of 13% (15% among films), against a bar of 10% and 69% for predicting no change", "least_change_taken_as_resolved": "17%"}}}, "density_g_per_cm3": {"mean": 6.145, "standard_error": 0.062, "cells": 6}, "youngs_modulus_gpa": {"mean": 124.614, "standard_error": 5.384, "cells": 5}, "refractive_index": {"mean": 2.056, "standard_error": 0.014, "cells": 4}, "static_dielectric_constant": {"mean": 14.151, "standard_error": 0.428, "cells": 4}, "mean_coordination": {"mean": 5.329, "standard_error": 0.054, "cells": 6}, "mean_bond_length_angstrom": {"mean": 2.03, "standard_error": 0.004, "cells": 6}, "formation_energy_ev_per_atom": {"mean": -1.86, "standard_error": 0.003, "cells": 6}, "reuss_lower_bound_on_youngs_modulus_gpa": 116.772, "neighbours": {"Ga": {"O": {"number": 4.74, "median_distance_angstrom": 1.903}}, "In": {"O": {"number": 5.839, "median_distance_angstrom": 2.166}}, "O": {"Ga": {"number": 1.301, "median_distance_angstrom": 1.903}, "In": {"number": 0.955, "median_distance_angstrom": 2.166}, "Sn": {"number": 0.992, "median_distance_angstrom": 2.065}}, "Sn": {"O": {"number": 5.785, "median_distance_angstrom": 2.065}}}, "notes_on_the_results": {"remarks": ["1 of the 6 melts showed Bragg peaks at first, and ended amorphous only when cooled again, faster.", "Cell 4 gave no elastic constants. They came out unstable, which this method's noise can cause.", "HSE06's highest filled and lowest empty levels at Γ, which may be a defect's, lie 2.51, 2.41, 2.79, 2.76 eV apart in the cells. It puts the six levels on each side of the gap 1.13 eV further apart, on average, than r²SCAN does.", "No Tauc gap is given, since the fitted line ends below the cells' lowest transitions.", "The cells' own indices are 2.072, 2.084, 2.026, 2.040, and those cells' mean density is 6.103 g/cm³."]}, "run_times": ["r²SCAN response to a field in our DFT code, 4 runs (100 to 103 atoms): 29 to 33 s each on one H100."]}